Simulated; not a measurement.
{"material": "amorphous Si₆₆Al₃₄ oxynitride with 64% N", "family": "silicate glasses and oxynitrides", "design": {"base": "Si", "second": "Al", "second_percent": 34, "third": null, "third_percent": 0, "fourth": null, "fourth_percent": 0, "nitrogen": 64}, "nominal_atomic_percent": {"Al": 14.25, "N": 37.18, "O": 20.91, "Si": 27.66}, "method": "One cell of this glass, which learned potentials quenched from the melt and DFT then relaxed. One cell's values scatter about the glass's. Springs kept the hot anions from pairing. So fast a quench leaves more disorder than a real glass has, and the composition may really crystallise or unmix. VASP then calculated the cells in r²SCAN+rVV10 at one k-point, without spin. A cell counts as relaxed if no force is over 0.15 eV/Å. A learned potential proposes how the ions follow a strain or a field, and directions in which it slides are pinned. That can leave one cell's modulus a fifth too high. The moduli are Voigt's averages, an upper bound. Neighbours are counted within 1.32 times the cation's usual distance to its three nearest anions, and their means are over the cations. The mean bond length averages each kind of bond's median. The formation energy is from the elements' crystals and molecules, whose runs had their own cutoff and k-meshes, with no correction. The electrons' responses are plain r²SCAN's. The spectrum is of independent electrons on a finer mesh, with the empty bands raised by HSE06's shift. Tauc's line is fitted where α is 30,000 to 200,000 per cm, and no gap is given where it ends well below the cells' lowest transitions. The index is at 633 nm, from ε∞ in a finite field, with that spectrum's dispersion.", "check_against_measurements": {"summary": "Against measurements on dense films and bulk glasses of oxides and oxynitrides, this method's mean error, and its root-mean-square error in a change, were: density 1% low and 5% (45 cases); Young's modulus 18% low and 21% (29 cases); index 1% high and 3% (34 cases); dielectric constant κ 3% low and 37% (76 cases); Tauc gap 13% low and 23% (31 cases, and 1 with no value). Over amorphous materials of all sorts, they were 1% high and 2% for 50 bond lengths, and 1% high and 13% for 53 coordination numbers. No formation energy or thermal conductivity was compared.", "properties": {"density": {"bar": "met", "least_change_taken_as_resolved": "12%"}, "Young's modulus": {"bar": "missed, with an error in a change of 21% (23% among films), against a bar of 11% and 64% for predicting no change", "least_change_taken_as_resolved": "26%"}, "refractive index": {"bar": "missed, with an error in a change of 4.1% among films, against a bar of 3.5% and 19% for predicting no change", "least_change_taken_as_resolved": "7%"}, "dielectric constant κ": {"bar": "missed, with an error in a change of 37% (45% among films), against a bar of 15% and 90% for predicting no change", "least_change_taken_as_resolved": "45%"}, "Tauc gap": {"bar": "missed, with an error in a change of 23%, against a bar of 9% and 39% for predicting no change", "least_change_taken_as_resolved": "26%"}, "mean bond length": {"bar": "missed, with an error in a change of 2.7% among films, against a bar of 2% and 22% for predicting no change", "least_change_taken_as_resolved": "4%"}, "mean coordination number": {"bar": "missed, with an error in a change of 13% (15% among films), against a bar of 10% and 69% for predicting no change", "least_change_taken_as_resolved": "17%"}}}, "atoms_in_the_cell": {"Al": 14, "N": 38, "O": 20, "Si": 28}, "density_g_per_cm3": 2.973, "youngs_modulus_gpa": 209.005, "mean_coordination": 4.048, "mean_bond_length_angstrom": 1.759, "formation_energy_ev_per_atom": -1.738, "static_dielectric_constant": 8.045, "refractive_index": 1.895, "tauc_gap_ev": 5.061, "bulk_modulus_gpa": 141.858, "shear_modulus_gpa": 83.306, "electronic_dielectric_constant": 3.505, "hse06_gap_between_levels_at_gamma_ev": 4.23, "failures": [], "structure_from_the_learned_potential": {"cubic_cell_side_angstrom": 10.413, "positions_angstrom": {"Al": [[6.1, 7.428, 4.591], [1.868, 1.505, 7.936], [6.755, 0.937, 8.474], [6.243, 9.348, 6.996], [7.443, 3.795, 7.991], [10.371, 3.385, 9.719], [1.23, 8.698, 7.316], [7.534, 3.051, 3.402], [9.919, 2.789, 6.563], [8.63, 8.068, 0.46], [10.238, 4.738, 3.936], [7.885, 5.981, 2.496], [6.025, 6.587, 7.964], [9.891, 0.886, 9.531]], "N": [[4.358, 7.502, 1.563], [7.632, 7.345, 3.68], [0.545, 3.518, 2.739], [8.631, 4.102, 6.691], [0.527, 1.906, 0.532], [10.377, 6.615, 3.662], [2.372, 10.097, 1.329], [9.235, 6.342, 1.25], [6.945, 8.644, 0.965], [1.251, 7.469, 0.762], [1.772, 7.157, 8.35], [0.154, 2.201, 8.295], [9.807, 9.083, 7.316], [4.265, 6.933, 7.438], [1.896, 7.654, 5.884], [3.0, 3.207, 4.113], [3.177, 2.625, 1.477], [5.206, 1.301, 5.106], [5.252, 10.245, 8.198], [8.279, 4.699, 3.952], [4.355, 6.846, 4.614], [6.145, 3.159, 0.373], [8.949, 6.743, 6.073], [8.408, 2.5, 1.882], [9.94, 8.872, 1.84], [7.57, 0.156, 6.651], [8.082, 1.103, 9.771], [6.708, 5.894, 1.019], [8.52, 4.181, 9.81], [4.952, 9.742, 2.855], [8.98, 7.159, 9.215], [3.244, 5.984, 10.1], [0.527, 5.084, 9.818], [2.96, 1.219, 9.438], [6.348, 5.039, 8.689], [6.5, 2.39, 7.45], [2.995, 5.044, 6.255], [9.452, 9.237, 4.654]], "O": [[0.306, 9.777, 9.855], [3.455, 9.572, 5.054], [2.3, 10.143, 7.578], [5.456, 7.387, 9.549], [2.496, 8.264, 3.176], [7.151, 7.956, 7.559], [6.386, 6.004, 5.952], [4.598, 4.78, 1.789], [7.678, 2.147, 4.826], [5.214, 4.051, 5.221], [0.603, 3.899, 5.445], [5.893, 9.065, 5.283], [5.604, 2.85, 2.988], [2.439, 2.415, 6.612], [3.405, 8.826, 9.532], [10.225, 0.864, 2.976], [10.003, 1.151, 5.926], [6.162, 0.864, 1.17], [7.736, 10.277, 2.922], [2.307, 5.306, 2.239]], "Si": [[7.344, 1.91, 0.659], [6.757, 1.591, 6.011], [9.324, 9.947, 3.117], [8.844, 7.682, 7.577], [10.104, 2.212, 2.054], [4.85, 10.156, 4.531], [9.148, 7.541, 4.543], [1.593, 6.355, 9.852], [0.988, 9.182, 0.784], [4.844, 3.218, 1.474], [6.471, 9.915, 1.978], [6.825, 4.663, 10.246], [3.561, 5.957, 1.376], [2.339, 1.348, 0.592], [3.014, 8.006, 4.704], [2.244, 3.641, 5.632], [3.543, 8.967, 2.119], [9.359, 5.691, 10.028], [4.589, 5.516, 5.683], [2.6, 6.556, 6.953], [9.208, 10.178, 6.118], [0.113, 7.141, 2.055], [3.646, 10.223, 8.712], [3.819, 7.295, 9.098], [5.886, 7.353, 0.732], [2.247, 3.653, 2.601], [8.061, 5.279, 5.667], [4.646, 2.77, 4.397]]}}, "structure_relaxed_by_dft": {"cubic_cell_side_angstrom": 10.404, "positions_angstrom": {"Al": [[6.104, 7.435, 4.584], [1.868, 1.504, 7.929], [6.743, 0.943, 8.456], [6.213, 9.33, 7.007], [7.452, 3.794, 7.988], [10.364, 3.379, 9.711], [1.222, 8.674, 7.29], [7.527, 3.039, 3.392], [9.934, 2.792, 6.564], [8.633, 8.06, 0.47], [10.24, 4.732, 3.944], [7.88, 5.967, 2.504], [5.995, 6.593, 7.968], [9.876, 0.876, 9.508]], "N": [[4.356, 7.493, 1.578], [7.637, 7.336, 3.683], [0.541, 3.517, 2.738], [8.633, 4.091, 6.676], [0.517, 1.915, 0.524], [10.38, 6.603, 3.674], [2.348, 10.105, 1.346], [9.227, 6.334, 1.255], [6.951, 8.63, 0.983], [1.238, 7.465, 0.759], [1.772, 7.152, 8.343], [0.159, 2.2, 8.287], [9.794, 9.082, 7.318], [4.263, 7.042, 7.483], [1.898, 7.623, 5.873], [3.004, 3.216, 4.112], [3.158, 2.623, 1.468], [5.185, 1.286, 5.102], [5.238, 10.249, 8.198], [8.276, 4.689, 3.948], [4.36, 6.838, 4.58], [6.129, 3.153, 0.352], [8.925, 6.739, 6.081], [8.395, 2.511, 1.865], [9.927, 8.86, 1.856], [7.549, 0.156, 6.665], [8.074, 1.099, 9.747], [6.708, 5.872, 1.033], [8.51, 4.176, 9.783], [4.943, 9.739, 2.846], [8.971, 7.155, 9.217], [3.245, 5.989, 10.101], [0.531, 5.075, 9.827], [2.94, 1.222, 9.435], [6.349, 5.043, 8.671], [6.48, 2.406, 7.443], [3.081, 5.046, 6.26], [9.443, 9.231, 4.658]], "O": [[0.285, 9.768, 9.864], [3.441, 9.549, 5.033], [2.293, 10.12, 7.581], [5.465, 7.381, 9.577], [2.475, 8.247, 3.155], [7.136, 7.943, 7.556], [6.362, 5.981, 5.936], [4.592, 4.763, 1.804], [7.653, 2.121, 4.805], [5.272, 4.022, 5.117], [0.636, 3.929, 5.46], [5.883, 9.056, 5.284], [5.595, 2.801, 2.946], [2.461, 2.419, 6.617], [3.401, 8.854, 9.589], [10.211, 0.869, 2.965], [9.98, 1.16, 5.916], [6.157, 0.855, 1.144], [7.729, 10.284, 2.919], [2.303, 5.309, 2.241]], "Si": [[7.336, 1.909, 0.642], [6.74, 1.593, 6.008], [9.314, 9.942, 3.122], [8.829, 7.681, 7.581], [10.089, 2.218, 2.046], [4.838, 10.138, 4.523], [9.15, 7.531, 4.549], [1.597, 6.351, 9.844], [0.975, 9.175, 0.797], [4.83, 3.203, 1.451], [6.463, 9.909, 1.976], [6.809, 4.661, 10.23], [3.568, 5.951, 1.38], [2.309, 1.349, 0.59], [2.998, 7.984, 4.68], [2.278, 3.654, 5.646], [3.528, 8.967, 2.107], [9.352, 5.685, 10.025], [4.625, 5.464, 5.559], [2.66, 6.574, 6.961], [9.188, 10.176, 6.121], [0.12, 7.123, 2.063], [3.638, 10.222, 8.718], [3.82, 7.332, 9.131], [5.891, 7.339, 0.763], [2.241, 3.654, 2.599], [8.051, 5.267, 5.662], [4.642, 2.731, 4.353]]}}, "run_times": ["melt and quench on the learned potential PET-MAD-S 1.6 (with VASP's single points, to correct its pressure), 6 runs (98 to 100 atoms): 5,438 to 6,387 s each on 4 vCPUs (AMD EPYC).", "r²SCAN+rVV10 relaxation in VASP, 6 runs (98 to 100 atoms): 139 to 408 s each on 16 vCPUs (AMD EPYC, Intel Xeon).", "r²SCAN response to a field in VASP, 4 runs (98 to 100 atoms): 395 to 969 s each on 16 vCPUs (AMD EPYC, Intel Xeon).", "r²SCAN+rVV10 force constants in VASP, 4 runs (98 to 100 atoms): 364 to 588 s each on 16 vCPUs (AMD EPYC, Intel Xeon).", "r²SCAN+rVV10 elastic constants in VASP, 6 runs (98 to 100 atoms): 412 to 1,019 s each on 16 vCPUs (AMD EPYC, Intel Xeon).", "HSE06 levels in VASP, 4 runs (98 to 100 atoms): 69 to 143 s each on 16 vCPUs (AMD EPYC, Intel Xeon).", "r²SCAN optical spectrum in VASP, 4 runs (98 to 100 atoms): 254 to 533 s each on 16 vCPUs (AMD EPYC, Intel Xeon)."]}